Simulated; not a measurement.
{"formula": "K2MnF6", "space_group": "Fm-3m", "property": "relaxed structure and formation energy", "method": {"name": "r²SCAN+U (U = 1.7 eV on Mn)", "program": "dft", "known_error": "On oxides and halides with a U in our tests, it missed measured formation enthalpies by 0.03 eV per atom and volumes by 1% on average. Its competing phases and elements may have used one too. Put on one zero, their energies agreed within 0.13 meV per atom in nine of ten, but about one magnetic run in fifty ended in another state."}, "notes": ["A learned potential took the relaxation's first steps, and DFT finished it. No distortion of lower symmetry was looked for, except any that an order of spins or orbitals brings, so the crystal may be unstable against one.", "The hull is built from a list of measured and predicted phases of these elements, in the same method. Most of those were relaxed by a learned potential and then loosely by DFT, which in a few left the potential's cell as it was.", "The energies of the metals with a U, and of O₂, F₂ and Cl₂, each have a shift that is fitted to measured formation enthalpies.", "In our tests on fluorides of Cr and Co, the method favoured the metal's higher valence by about 0.2 eV per metal atom, which bears on the energy above the hull.", "The formation energy is relative to bcc K, Mn's fitted energy and F₂'s fitted energy.", "Its gap is called direct or indirect in the zone of the magnetic cell, which is twice as large as the crystal's primitive cell and folds its bands.", "In our tests on five chlorides and bromides, the gap in r²SCAN with a U was up to 1.5 eV too narrow. We have tested no fluoride, whose gap may be several eV too narrow.", "r²SCAN+U can choose the wrong magnetic order, or give one to a crystal that really has none."], "caution": "Some of these results are doubtful; see the notes after them.", "values": {"formation_energy_eV_per_atom": -2.931, "energy_above_hull_meV_per_atom": 5, "band_gap_eV": 4.13, "gap_is_direct": true, "least_direct_gap_eV": 4.13, "density_g_per_cm3": 3.06, "volume_Å3_per_atom": 14.89, "magnetic_order": "antiferromagnetic", "kind_of_order_is_decided_in_this_method": false, "net_moment_μB_per_formula_unit": 0.0, "dimensions_of_bonding": 3, "is_polar": false, "nearest_neighbours_Å": {"Mn–F": 1.81, "K–F": 2.88}, "neighbours": {"K": "12 F at 2.88 Å [KF₁₂ cuboctahedron]", "Mn": "6 F at 1.81 Å [MnF₆ octahedron]", "F": "1 Mn at 1.81 Å and 4 K at 2.88 Å"}, "shortest_distances_of_other_pairs_Å": {"K–Mn": 3.52}, "lowest_mixture_of_other_formulas": [{"formula": "K3MnF7", "space_group": "P4/mbm", "share_of_atoms": 0.611, "formation_energy_eV_per_atom": -2.928, "structure_is_by_analogy": true}, {"formula": "KMnF5", "space_group": "P2_12_12_1", "share_of_atoms": 0.389, "formation_energy_eV_per_atom": -2.789, "structure_is_by_analogy": true}], "energy_above_that_mixture_meV_per_atom": -57}, "measured": ["Measured: density 2.891 g/cm³ (cubic, K2PtCl6 type, X-ray diffraction)."], "structure": {"cell": {"a": 8.123}, "sites": [["K", "8c", 0.25, 0.25, 0.25], ["Mn", "4a", 0, 0, 0], ["F", "24e", 0.2228, 0, 0]], "relaxed_in": "r²SCAN+U (U = 1.7 eV on Mn)", "before_relaxation": {"source": "a calculated one from the Materials Project", "space_group": "Fm-3m", "cell": {"a": 8.069}, "sites": [["K", "8c", 0.25, 0.25, 0.25], ["Mn", "4a", 0, 0, 0], ["F", "24e", 0.2247, 0, 0]]}}, "notes_on_the_results": {"notes": ["The lowest orders that were compared lie within 1 meV per magnetic atom of each other, so in this method the crystal would order only below about 10 K, if at all, unless other pairs of spins couple more strongly.", "The crystal lies 5 meV per atom above another structure of this formula, one built by analogy with a form of K₂TcF₆, in space group P-3m1. That structure has a formation energy of −2.936 eV per atom and 14.0 Å³ per atom, and is listed with 9 atoms in its primitive cell. On its own mesh of k-points, that structure's gap is 3.8 eV in r²SCAN+U (a full calculation may find another magnetic order, and a gap that differs by about 1 eV).", "The relaxed crystal is itself among the listed phases, one from the Materials Project, and the Materials Project or the COD lists a sample in its space group.", "The magnetic order is undecided, since the lowest states are too close to rank with confidence.", "The gap depends on the order: in r²SCAN+U and on the same k-points, another state, with a net moment of 3.0 μB per formula unit, has a gap that is 0.08 eV narrower.", "Occupations of the d shells' natural orbitals, out of 1 for each spin, with U = 1.7 eV on Mn: Mn, majority 0.99 × 3, 0.41 × 2 and minority 0.30 × 2, 0.13 × 3."]}, "run_times": {"relaxation_and_ground_state": ["r²SCAN+U single point, 6 runs (spin-polarised): from 6 s (9 atoms, 4×4×4 k-mesh, light settings) to 9 s (9 atoms, 432 k-points) on 4 vCPUs (AMD EPYC), summing to 47 s.", "r²SCAN+U single point (18 atoms, 216 k-points, spin-polarised): 10 s on 16 vCPUs (AMD EPYC).", "r²SCAN+U relaxation (9 atoms, 4×4×4 k-mesh, spin-polarised, 6 steps): 12 s on 4 vCPUs (AMD EPYC).", "r²SCAN+U single point (9 atoms, 4×4×4 k-mesh, light settings): 4 s on 4 vCPUs (AMD EPYC).", "r²SCAN+U single point with band energies, 3 runs (18 atoms, 216 k-points, spin-polarised): from 11 s (bands at 34 k-points) to 18 s (bands at 64 k-points) on 16 vCPUs (AMD EPYC), summing to 42 s.", "Together these used 18 vCPU-minutes."]}}